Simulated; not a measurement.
{"formula": "YBO3", "space_group": "Pnma", "property": "spin–orbit splittings at the band edges", "method": {"name": "r²SCAN with spin–orbit coupling", "program": "dft", "known_error": "In our tests on 11 semiconductors with no atom heavier than tellurium, r²SCAN's split-off energies were typically 5% under the measured ones (in Carrier and Wei, arXiv:cond-mat/0403409), while its gaps are usually too narrow, and its spin splittings have had only one test against measurement (Sakano et al., arXiv:1205.3005)."}, "notes": ["The bands, and so the gap, were made self-consistent with spin–orbit coupling, with no atom moved.", "The crystal has an inversion, which with time reversal keeps every level twofold, so no band's spins are split.", "The remaining notes are on the crystal's structure and ground state.", "The gap in r²SCAN is typically 20 to 30% too narrow, by our tests."], "values": {"r²SCAN_gap_without_the_coupling_eV": 5.52, "r²SCAN_gap_with_the_coupling_eV": 5.52, "valence_top_at": "Γ", "conduction_bottom_at": "Γ", "valence_spin_splitting_meV": 0, "valence_spin_splitting_coefficient_α_eV_Å": 0, "conduction_spin_splitting_meV": 0, "conduction_spin_splitting_coefficient_α_eV_Å": 0}, "structure": {"cell": {"a": 6.447, "b": 8.387, "c": 4.44}, "sites": [["Y", "4a", 0, 0, 0], ["B", "4c", 0.1322, 0.25, 0.4711], ["O", "4c", 0.0322, 0.25, 0.1991], ["O", "8d", 0.1806, 0.1059, 0.6046]], "relaxed_in": "r²SCAN", "starting_structure": "a calculated one from the Materials Project"}, "ground_state": {"method": "r²SCAN", "program": "dft", "energy_above_hull_meV_per_atom": 44, "magnetic_order": "none"}, "notes_on_the_results": {"notes": ["Without the coupling, neither edge is a threefold level that lies clear of the other bands, so no split-off energy is given.", "The remaining notes are on the crystal's structure and ground state.", "The crystal lies 44 meV per atom above another structure of this formula, one from the Materials Project in space group Cmcm."]}, "run_times": {"this_property": ["r²SCAN+SOC single point with band energies (20 atoms, 54 k-points, with a search for the band edges over many further k-points): 14 s on 16 vCPUs (Intel Xeon)."]}}